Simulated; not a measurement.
{"formula": "Na5Ti2Si2O9(PO4)", "space_group": "P-1", "property": "spin–orbit splittings at the band edges", "method": {"name": "r²SCAN with spin–orbit coupling", "program": "dft", "known_error": "In our tests on 11 semiconductors with no atom heavier than tellurium, r²SCAN's split-off energies were typically 5% under the measured ones (in Carrier and Wei, arXiv:cond-mat/0403409), while its gaps are usually too narrow, and its spin splittings have had only one test against measurement (Sakano et al., arXiv:1205.3005)."}, "notes": ["The bands, and so the gap, were made self-consistent with spin–orbit coupling, with no atom moved.", "The crystal has an inversion, which with time reversal keeps every level twofold, so no band's spins are split.", "Coordinates of k are in the reciprocal axes of the conventional cell.", "The remaining notes are on the crystal's structure and ground state.", "In a wide-gap oxide of Ti, V, Nb, Ta, Mo or W, the gap in r²SCAN is typically 0 to 15% below the measured edge of absorption, by our tests."], "values": {"r²SCAN_gap_without_the_coupling_eV": 3.06, "r²SCAN_gap_with_the_coupling_eV": 3.06, "valence_top_at": "zone-boundary point k = (0.5, −0.5, 0)", "conduction_bottom_at": "near k = (0.17, 0.08, 0.17)", "valence_spin_splitting_meV": 0, "valence_spin_splitting_coefficient_α_eV_Å": 0, "conduction_spin_splitting_meV": 0, "conduction_spin_splitting_coefficient_α_eV_Å": 0}, "structure": {"cell": {"a": 5.393, "b": 7.086, "c": 14.453, "alpha": 99.94, "beta": 96.61, "gamma": 90.6}, "sites": [["Na", "2i", 0.1753, 0.4223, 0.2323], ["Na", "2i", 0.2431, 0.7414, 0.4166], ["Na", "2i", 0.2425, 0.1192, 1.0024], ["Na", "2i", 0.3229, 0.0316, 0.638], ["Na", "2i", 0.3261, 0.5401, 0.6032], ["Ti", "2i", 0.1729, 0.9299, 0.2216], ["Ti", "2i", 0.2229, 0.6176, 0.0105], ["Si", "2i", 0.3233, 0.7953, 0.8233], ["Si", "2i", 0.3529, 0.3585, 0.8019], ["P", "2i", 0.1778, 0.2263, 0.4311], ["O", "2i", 0.0524, 0.8721, 0.7919], ["O", "2i", 0.082, 0.4236, 0.0682], ["O", "2i", 0.0986, 0.2388, 0.7562], ["O", "2i", 0.1022, 0.7753, 0.5592], ["O", "2i", 0.1374, 0.829, 0.0911], ["O", "2i", 0.2345, 0.0343, 0.3647], ["O", "2i", 0.2511, 0.4014, 0.3888], ["O", "2i", 0.3197, 0.5703, 0.7687], ["O", "2i", 0.3313, 0.2304, 0.5279], ["O", "2i", 0.3606, 0.7999, 0.9358], ["O", "2i", 0.4121, 0.3937, 0.9173], ["O", "2i", 0.411, 0.7278, 0.2501], ["O", "2i", 0.4541, 0.0942, 0.2113]], "relaxed_in": "r²SCAN", "starting_structure": "a calculated one from the Materials Project"}, "ground_state": {"method": "r²SCAN", "program": "dft", "energy_above_hull_meV_per_atom": 0, "magnetic_order": "none"}, "notes_on_the_results": {"notes": ["Without the coupling, neither edge is a threefold level that lies clear of the other bands, so no split-off energy is given."]}, "run_times": {"this_property": ["r²SCAN+SOC single point with band energies (46 atoms, 24 k-points, with a search for the band edges over many further k-points): 38 s on 16 vCPUs (AMD EPYC)."]}}